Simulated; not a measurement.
{"fragment": "AlH(CH3)", "formula": "AlCH4", "covered_by": "CH2CHCH2*, 3 in the cell, or 3.2 a nm²", "face": "NiAl(110)", "about": "Part of a network of reactions for the thermal atomic layer deposition of NiAl on itself. The slab was cut from the crystal at rev-vdW-DF2's lattice (a = 2.881 Å), and is 6.2 Å thick, with its lowest 50% of atoms held and Al and Ni outermost. In rev-vdW-DF2 it had the lowest surface energy of 8 endings of 5 low-index faces that aren't polar, each in its smallest cell, at chemical potentials midway between those of the film's equilibria with its two neighbouring solids. In rev-vdW-DF2's tests of this slab with Cl, CO and an adatom, a finer k-mesh than the energies' moved an energy of adsorption by up to 0.02 eV (1.2%), a wider cell (where the site was the same) by 0.01 eV (1.1%), and more held layers by 0.04 eV (2.9%), where the percentages are of those energies' mean size.", "method": "Plane-wave PAW DFT in our DFT code. rev-vdW-DF2 made the structures and vibrations, from starts that learned potentials proposed, and r²SCAN+rVV10, optB88-vdW and RPBE are single points on those structures. optB88-vdW is close kin to rev-vdW-DF2, so their agreement shows little. RPBE has no dispersion, so it binds large fragments too weakly, to the slab and to each other. A star marks what is adsorbed. Energies are electronic, with no zero-point energy unless they say so. PET-MAD ran with D3 dispersion. The slab is Al32Ni32, with its lowest 32 atoms held, in a cell of 0.94 nm² by 22.5 Å, with a dipole correction. Its k-mesh is 2×2 shifted for structures and 3×3 for energies, which are extrapolated from a Gaussian smearing of 0.2 eV. Each energy had a search for lower electronic states. rev-vdW-DF2's also tested for a magnet, and the other methods have spin only where it found one. In a bond or a structure the slab's atoms are marked (s) and the layer's (l), and z is from the slab's highest atom under the layer alone. Atoms count as bonded within 1.22 times the sum of their covalent radii plus 0.1 Å, and hollows of different stacking aren't told apart. Wavenumbers are with the slab held still, so by the reduced mass the stretch of a bond to one of its atoms is too low, by up to about half where that atom is much the lighter. The layer is held still too, so the stretch of a heavy atom's bond to one of its light atoms can be several times too low. The layer's copies are spectators, and whatever the equation names is added to them. Every structure has that same count, which stay whole on the slab but are arranged anew, and its energy is taken against the layer alone, as its own search arranged it, which needn't be the lowest way. What is added can squeeze the spectators into the rest of a small cell, which can cost more than on a wide face at this coverage. Only a metal atom that is added, bare or in a complex, may bond to spectators, and not if one of its ligands is their like. Any other bond to one counts as another species, and so as another step. Whether such a layer would form, or last at a process's temperature, isn't tested here.", "the_layer_alone_in_rev-vdW-DF2": {"copies_by_their_bonds": {"C to 1 Ni (×3)": 2, "C to 1 Al; C to 1 Ni (×2)": 1}}, "known_errors": ["Against 9 binding energies of H, O and small molecules on Ru, Rh and Ir, derived from measurements, the mean absolute error was 0.33 eV (29% of the mean size) in rev-vdW-DF2, 0.49 (43%) in r²SCAN+rVV10, 0.33 (29%) in optB88-vdW and 0.29 (25%) in RPBE. In rev-vdW-DF2, all of them were too strong. RPBE's error is mostly that of NH₃ and two alkanes, which it binds too weakly or not at all. In rev-vdW-DF2, 7 differences between them of over 0.2 eV (0.61 on average) were 25% off, and 100% had the right sign. So rev-vdW-DF2 missed our pass mark (0.2 eV and 25%, with differences under 50% off and 85% right in sign). Trends between faces are barely tested. No measured case had a halogen, a precursor or a large ligand, or was on Mo or a compound.", "In all 26 whole reactions that were checked against tabulated enthalpies (of metal halides, carbonyls and RuO₄), all four methods put the way from the gaseous precursor to the film too far uphill, by a mean 1.6 to 1.9 eV a molecule (47% to 57% of the mean size). Their spread doesn't show this error, and how it's shared among the steps is unknown.", "That check is of clean faces. Among spectators only two values were checked, water's binding among O on Ru and CO's barrier to burning among O on Rh (with 0.44 of a layer, against the measured 0.5), and the mean absolute error was 0.18 eV (20% of the mean size) in rev-vdW-DF2, 0.33 (37%) in r²SCAN+rVV10, 0.18 (21%) in optB88-vdW and 0.27 (30%) in RPBE. These are too few for a pass.", "A lower arrangement may exist. A fragment that is no step's reactant has seldom had such a start.", "Of 161 random states and tops on covered faces, a search twice as long from another seed found one lower by over 0.1 eV for 29 (18%), by 1.12 eV at most, and only a higher one for 25. It found one for 1 of the 2 that had none.", "In 14 random cases with no spin in the narrower cells, VASP's r²SCAN+rVV10 gave the saddles' heights over their two ends within 0.008 eV of this program's on average (1.0% of their mean size), and 0.04 eV at worst."], "search": "The learned potential PET-MAD relaxed 72 starts, and then 32 changes to the lowest. Some were set aside, as it broke up (3 starts). Another learned potential relaxed the lowest again. DFT relaxed 4 of the proposed structures.", "reaction": "Al(solid) + CH4(g) → AlH(CH3)*", "its_energy_eV": {"covered": {"rev-vdW-DF2": -0.6, "r²SCAN+rVV10": -0.76, "optB88-vdW": -0.68, "RPBE": 0.02, "range": "0.78 eV, 151% of their mean size (0.16 eV without RPBE)", "signs": "too near zero to tell"}, "clean": {"rev-vdW-DF2": -0.49, "r²SCAN+rVV10": -0.67, "optB88-vdW": -0.54, "RPBE": -0.11}}, "rise_from_the_clean_face_eV": {"rev-vdW-DF2": -0.11, "r²SCAN+rVV10": -0.09, "optB88-vdW": -0.14, "RPBE": 0.13, "range": "0.27 eV, 230% of their mean size (0.05 eV without RPBE)", "signs": "differ, but only by RPBE's"}, "in_rev-vdW-DF2": {"bonded": "Al to 2 Al and 2 Ni; H to 1 Ni", "bonded_on_the_clean_face": "Al to 2 Al and 2 Ni; H to 1 Ni", "bonds_to_the_slab_Å": {"Al1–Ni(s)": [2.32, 2.4], "Al1–Al(s)": [2.79, 2.83], "H6–Ni(s)": [1.58]}, "own_bonds_Å": {"Al1–C2": 1.97, "C2–H3": 1.1, "C2–H4": 1.1, "C2–H5": 1.1, "Al1–H6": 1.82}, "bader_charge_e": 0.53, "bader_charges_e": {"Al1": 1.76, "C2": -0.72, "H3": -0.0, "H4": -0.0, "H5": -0.0, "H6": -0.51}, "work_function_eV": {"the_layer_alone": 3.77, "with_it": 3.79}, "wavenumbers_cm-1": "61 82 93 156 194 248 354 607 631 644 1043 1171 1395 1399 1561 2923 2993 3005", "to_the_nearest_spectators_Å": ["H6–H(l) 2.17", "Al1–H(l) 3.09", "Al1–H(l) 3.42"], "structure_Å": "Al1 0.00 0.00 1.69; C2 0.10 0.22 3.65; H3 -0.91 0.33 4.08; H4 0.69 1.10 3.93; H5 0.56 -0.66 4.12; H6 -1.00 -1.50 1.45; Al(s) 1.59 -1.31 -0.20; Al(s) -1.81 1.08 -0.20; Ni(s) -0.91 -1.30 -0.11; Ni(s) 0.70 1.03 -0.26; H(l) -1.99 -3.19 2.40; H(l) -2.90 0.88 2.25; H(l) -1.37 3.09 2.25"}, "run_times": ["a search for a fragment's layers with the learned potential PET-MAD (144 atoms): 3,710 s on 16 vCPUs (Intel Xeon).", "anneals by molecular dynamics, and relaxations with a learned potential, and not DFT (88 atoms): 107 s on one shared H100.", "relaxations with a learned potential, and not DFT, 2 runs (88 to 94 atoms): 1 to 2 s each on one shared H100.", "rev-vdW-DF2 relaxation of a slab in our DFT code, 9 runs (88 to 94 atoms): 65 to 392 s each on 16 vCPUs (AMD EPYC, Intel Xeon).", "rev-vdW-DF2 single point on a slab in our DFT code, with a search for lower electronic states, 4 runs (88 to 94 atoms): 17 to 246 s each on 16 vCPUs (AMD EPYC, Intel Xeon).", "a search for a fragment's poses with the learned potential PET-MAD (70 atoms): 159 s on 16 vCPUs (AMD EPYC).", "a search for a fragment's poses among spectators with the learned potential PET-MAD (94 atoms): 350 s on 16 vCPUs (AMD EPYC).", "r²SCAN+rVV10 single point on a slab in our DFT code, with a search for lower electronic states, 2 runs (88 to 94 atoms): 106 to 126 s each on 16 vCPUs (AMD EPYC).", "optB88-vdW single point on a slab in our DFT code, with a search for lower electronic states, 2 runs (88 to 94 atoms): 24 to 76 s each on 16 vCPUs (AMD EPYC, Intel Xeon).", "RPBE single point on a slab in our DFT code, with a search for lower electronic states, 2 runs (88 to 94 atoms): 37 to 55 s each on 16 vCPUs (AMD EPYC, Intel Xeon).", "rev-vdW-DF2 force constants of an adsorbate by finite differences in our DFT code (94 atoms): 360 s on 16 vCPUs (AMD EPYC)."]}